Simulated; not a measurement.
{"material": "Rh(001) on NaCl(110) (rock salt structure)", "family": "metal films on oxides and halides", "design": {"metal": "Rh(001)", "substrate": "NaCl(110)"}, "interface": "Rh(001) on NaCl(110) (rock salt structure)", "metal_structure": "fcc", "model": "A clean film on a clean face, at 0 K. It is strained to a common cell with at least six of its atoms to a layer, and never to a smaller one or a multiple of that, even where the two lattices match, so it usually meets the face at many different sites. The work of adhesion is the work to part them, or twice the metal's surface energy if that is less. The contact angle follows from it by the Young–Dupré equation.", "method": "r²SCAN+rVV10 with PAW at 450 eV, in the DFT code. The learned potential PET-MAD searched for the face's reconstruction and the film's placing, and DFT relaxed the lowest that it found, with the ceramic's lower half held and the film's outer layers rigid. There is no dipole correction. Each material's crystal and surface energy, and an insulator's band edges, were calculated once beforehand, and aren't among this design's timed runs.", "check_against_measurements": {"summary": "The work of adhesion was compared with published wetting, mostly read at second hand (Harding 1970, Ogino 1973, Li 1992, Gladkikh 2015, and others). Nearly all is of liquid drops, whose works were divided by 0.78, the median ratio of the liquids' measured tensions to the calculated surface energies. On 46 pairs, changes were 0.73 J/m² off, against 0.84 for predicting none, but changes of substrate alone were no better than predicting none, and Fe, Co and Ni on silica came out about 1 J/m² too low. So the least change is supported only for a change of metal. A single contact angle, fitted to all pairs, does better, at 0.60. Pairs that reacted in the laboratory were left out, though some are allowed here, such as Ti on MgO. The angle was not scored, and the height and the barrier are unchecked. Three pairs that were found later, on Y₂O₃ and BaTiO₃, were missed by 0.4 to 0.6 J/m², and leave those figures nearly as they are. Only 16 of the listed crystals were compared, so the rest are unchecked, as are films of Sb, Bi and compounds.", "properties": {"work of adhesion": {"bar": "missed, with an error in a change of 0.73 J/m² where at most 0.45 was allowed, and 73% of signs right where 80% were needed", "least_change_taken_as_resolved": "0.8 J/m²"}}, "failed": {"a work of adhesion's change between two substrates": "an error in a change of 0.68 J/m², against a bar of 0.45 and 0.60 for predicting no change"}}, "work_of_adhesion_J_per_m2": 0.79, "work_to_part_J_per_m2": 0.79, "work_to_part_before_sides_relax_J_per_m2": 0.85, "work_to_part_by_PET_MAD_J_per_m2": 0.45, "given_back_as_sides_relax_J_per_m2": {"film": 0.05, "ceramic": 0.01}, "contact_angle_degrees": 138, "metal_surface_energy_J_per_m2": 3.08, "ceramic_surface_energy_mean_of_both_faces_J_per_m2": 0.47, "first_layer_above_highest_ceramic_atom_angstrom": 2.43, "first_layer_to_nearest_ceramic_atom": {"Rh–Na": {"least_angstrom": 2.82, "mean_angstrom": 3.25, "film_atoms": 6, "film_atoms_near_the_least": 3, "near_means_within_angstrom": 0.35}, "Rh–Cl": {"least_angstrom": 2.51, "mean_angstrom": 3.14, "film_atoms": 6, "film_atoms_near_the_least": 2, "near_means_within_angstrom": 0.35}}, "in_the_top_angstrom_of_a_cell_of_the_bare_face": "1 Cl and 1 Na", "area_angstrom2": 43.8, "film_principal_strains": [0.0392, -0.0203], "angle_as_laid_between_film_shortest_in_plane_bond_and_face_shortest_repeat_degrees": 0.0, "k_mesh": [5, 3, 1], "electron_barrier_with_HSE06_edges_eV": 2.64, "ceramic_HSE06_gap_on_its_mesh_eV": 6.65, "barrier_range_over_the_middle_atoms_eV": 0.16, "barrier_definition": "The bulk's HSE06 conduction edge, lined up on the electrostatic potential at the slab's middle atoms, less the slab's r²SCAN+rVV10 Fermi level. The range is the span of those atoms' line-ups. That span is between single sites of a thin, relaxed slab, and isn't the mean's error. In 173 test designs the innermost atoms alone moved the mean by at most about 0.25 eV.", "bulk_HSE06_and_r2SCAN_edges_seconds_on_16_CPUs": 3, "structure_relaxed_by_PET_MAD": {"cell_angstrom": [[0.0, 5.567, 0.0], [-7.873, 0.0, 0.0], [0.0, 0.0, 27.051]], "elements": ["Na", "Na", "Cl", "Cl", "Na", "Na", "Cl", "Cl", "Na", "Na", "Cl", "Cl", "Na", "Na", "Cl", "Cl", "Na", "Na", "Cl", "Cl", "Rh", "Rh", "Rh", "Rh", "Rh", "Rh", "Rh", "Rh", "Rh", "Rh", "Rh", "Rh", "Rh", "Rh", "Rh", "Rh", "Rh", "Rh", "Rh", "Rh", "Rh", "Rh", "Rh", "Rh"], "positions_angstrom": [[-1.974, 2.788, 5.679], [-5.91, 2.788, 5.679], [-1.961, 5.567, 5.5], [-5.898, 5.567, 5.5], [-3.927, 0.002, 7.423], [-7.864, 0.002, 7.423], [-3.937, 2.784, 7.505], [-0.0, 2.784, 7.505], [-1.968, 2.784, 9.481], [-5.905, 2.784, 9.481], [-1.968, 0.0, 9.481], [-5.905, 0.0, 9.481], [-3.938, -0.007, 11.436], [-0.013, -0.004, 11.473], [-3.928, 2.777, 11.451], [-0.007, 2.78, 11.467], [-1.955, 2.711, 13.36], [-5.9, 2.702, 13.318], [-2.065, 5.553, 13.547], [-5.864, 5.546, 13.498], [-8.182, 6.264, 15.946], [-5.559, 6.254, 15.861], [-10.816, 6.268, 15.887], [-8.18, 9.005, 16.006], [-5.563, 9.018, 16.033], [-10.827, 9.015, 16.016], [-9.504, 7.621, 17.793], [-6.879, 7.599, 17.78], [-4.25, 7.557, 17.743], [-9.502, 4.857, 17.778], [-6.882, 4.857, 17.793], [-4.255, 4.852, 17.798], [-8.193, 6.238, 19.656], [-5.568, 6.238, 19.656], [-10.817, 6.238, 19.656], [-8.193, 9.021, 19.656], [-5.568, 9.021, 19.656], [-10.817, 9.021, 19.656], [-9.505, 7.629, 21.55], [-6.881, 7.629, 21.55], [-4.256, 7.629, 21.55], [-9.505, 4.846, 21.55], [-6.881, 4.846, 21.55], [-4.256, 4.846, 21.55]]}, "structure_relaxed_by_DFT": {"cell_angstrom": [[0.0, 5.567, 0.0], [-7.873, 0.0, 0.0], [0.0, 0.0, 27.051]], "elements": ["Na", "Na", "Cl", "Cl", "Na", "Na", "Cl", "Cl", "Na", "Na", "Cl", "Cl", "Na", "Na", "Cl", "Cl", "Na", "Na", "Cl", "Cl", "Rh", "Rh", "Rh", "Rh", "Rh", "Rh", "Rh", "Rh", "Rh", "Rh", "Rh", "Rh", "Rh", "Rh", "Rh", "Rh", "Rh", "Rh", "Rh", "Rh", "Rh", "Rh", "Rh", "Rh"], "positions_angstrom": [[-1.974, 2.788, 5.679], [-5.91, 2.788, 5.679], [-1.961, 5.567, 5.5], [-5.898, 5.567, 5.5], [-3.927, 0.002, 7.423], [-7.864, 0.002, 7.423], [-3.937, 2.784, 7.505], [-0.0, 2.784, 7.505], [-1.968, 2.784, 9.481], [-5.905, 2.784, 9.481], [-1.968, 0.0, 9.481], [-5.905, 0.0, 9.481], [-3.944, 0.047, 11.459], [-0.019, 0.046, 11.493], [-3.932, 2.831, 11.434], [-0.014, 2.83, 11.435], [-1.949, 2.858, 13.335], [-5.924, 2.802, 13.298], [-2.064, 5.693, 13.51], [-5.888, 5.633, 13.424], [-8.174, 6.239, 15.933], [-5.562, 6.228, 15.842], [-10.819, 6.236, 15.855], [-8.18, 8.988, 15.988], [-5.56, 8.986, 16.03], [-10.818, 8.983, 16.011], [-9.496, 7.594, 17.772], [-6.878, 7.575, 17.768], [-4.243, 7.528, 17.735], [-9.497, 4.844, 17.755], [-6.876, 4.846, 17.766], [-4.247, 4.842, 17.764], [-8.187, 6.216, 19.643], [-5.563, 6.216, 19.643], [-10.811, 6.216, 19.643], [-8.187, 9.0, 19.643], [-5.563, 9.0, 19.643], [-10.811, 9.0, 19.643], [-9.499, 7.608, 21.537], [-6.875, 7.608, 21.537], [-4.25, 7.608, 21.537], [-9.499, 4.824, 21.537], [-6.875, 4.824, 21.537], [-4.25, 4.824, 21.537]]}, "run_times": ["search of a film's placings with PET-MAD (44 atoms): 35 s on 16 vCPUs (AMD EPYC).", "r²SCAN+rVV10 relaxation of a slab, 5 runs (20 to 44 atoms): 21 to 79 s each on 16 vCPUs (AMD EPYC, Intel Xeon).", "r²SCAN+rVV10 levels of a slab (44 atoms): 25 s on 16 vCPUs (AMD EPYC)."]}